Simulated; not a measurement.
{"formula": "KNaHfCl6", "space_group": "P-31c", "property": "refractive index and optical absorption", "method": {"name": "r²SCAN+rVV10 by independent particles, moved to HSE06's gap, without excitons, local fields, phonons or spin–orbit coupling", "program": "dft", "known_error": "In our tests on 54 crystals with direct gaps over 1.2 eV, it missed the refractive index measured below the gap by 3% on average, while Abbe numbers were about a quarter too high, and absorption near the edge was often only half the measured."}, "notes": ["The onsets rest on HSE06's gap, which is too narrow in such halides, and leave out excitons, which lower a real edge and so take back part of that error. In our tests on five, that gap lay from 1.5 eV under the measured edge of absorption to 0.3 above it.", "The remaining notes are on the crystal's structure and ground state.", "The gap of a halide in r²SCAN+rVV10 is typically 25 to 35% too narrow, by our tests."], "structure": {"cell": {"a": 6.873, "c": 12.675}, "sites": [["K", "2b", 0, 0, 0], ["Na", "2c", "1/3", "2/3", 0.25], ["Hf", "2d", "2/3", "1/3", 0.25], ["Cl", "12i", 0.0334, 0.385, 0.6376]], "relaxed_in": "r²SCAN+rVV10", "starting_structure": "a calculated one from the Alexandria database"}, "values": {"refractive_index_at_long_wavelengths": 1.68, "electronic_permittivity": 2.83, "refractive_index_at_589_nm": 1.71, "birefringence_at_long_wavelengths": 0.003, "birefringence_at_589_nm": 0.002, "abbe_number": 34, "onset_of_direct_absorption_at_1_per_μm_eV": 5.78, "onset_above_band_gap_eV": 0.01, "onset_of_direct_absorption_at_10_per_μm_eV": 5.83, "direct_absorption_at_589_nm_per_μm": 0, "efficiency_of_an_ideal_solar_cell_0.5_μm_thick_by_direct_absorption_percent": 0.0}, "ground_state": {"method": "r²SCAN+rVV10", "program": "dft", "energy_above_hull_meV_per_atom": 21, "magnetic_order": "none"}, "notes_on_the_results": {"notes": ["Every transition is moved up by 0.96 eV, which makes the least direct gap 5.78 eV, as in HSE06. That is also its band gap, to within 0.02 eV.", "The transition across r²SCAN+rVV10's least direct gap, at M, is weak: its Kane energy 2|p|²/m is 0.19 eV, as a mean over polarisations (0.22 across c and 0.12 along c). That is summed over the 2 transitions within about 0.03 eV of the lowest. The first transition at that point whose mean Kane energy is 1 eV or more lies 0.40 eV higher. But absorption is strong just above that gap, so the transition across the least direct gap doesn't describe the edge.", "Up to 13 eV, the mean ε₂, smoothed by 0.1 eV, has peaks of 6.5 at 6.4 eV, 3.7 at 8.8 eV and 4.4 at 9.9 eV.", "Spin–orbit coupling, which is left out, narrows the band gap by 0.06 eV, but hardly changes the least direct one."]}, "run_times": {"this_property": ["HSE06 single point with band energies (18 atoms, 12 k-points, bands at 5 k-points): 20 s on 16 vCPUs (AMD EPYC).", "r²SCAN+rVV10 single point with independent-particle optics (18 atoms, 48 k-points, 188 bands, k·p interpolation between the k-points): 1.7 min on 4 vCPUs (Intel Xeon).", "r²SCAN+rVV10 single point with independent-particle optics (18 atoms, 48 k-points, 1 k-point for the optics, 61 empty bands): 64 s on 4 vCPUs (Intel Xeon).", "Together these used 17 vCPU-minutes."]}}